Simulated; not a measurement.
{"series": "Loss of NMe2 from B(NMe2)ₙ(OH)₃₋ₙ as a radical, in the gas", "what_changes": "the number of NMe2 ligands, n", "about": "These values are gathered from the members' own records, and the series may have further members that aren't given here. A pair of members is compared in the methods that have both. The methods disagree on it if two put it in opposite orders, each by more than any stated margin, and it's otherwise too close to tell if one is within that margin. Signs are counted likewise. A percentage is null where the mean size is within the margin. Agreement between methods doesn't show that they're right.", "quantities": [{"quantity": "the reaction's enthalpy at 298 K, in kJ/mol", "methods_and_checks": ["Single points, in Gaussian bases, on PBE0-D3(BJ) structures, with shared vibrational and spin–orbit terms. CCSD(T) is in a triple-zeta basis, with MP2's correction to quadruple zeta. A member may never have been made. The check that follows covers only the members that are marked as within it. On 36 measured main-group bond enthalpies (nearly all to H, halogens or alkyls, and none of them to Ga or In), ωB97M-V is off by a mean of 10 kJ/mol (3.1%), and passes the marks that were set beforehand."], "members": [{"member": "B(NMe2)(OH)2", "ωB97M-V": 491.0, "PBE0-D3(BJ)": 469.0, "r²SCAN-D4": 449.8, "ωB97M(2)": 492.1, "CCSD(T)": 488.6}, {"member": "B(NMe2)2(OH)", "ωB97M-V": 463.3, "PBE0-D3(BJ)": 437.6, "r²SCAN-D4": 418.7, "ωB97M(2)": 462.0, "CCSD(T)": 457.9}], "agreement": {"margin": 4.0, "all methods": {"on_each_member's_sign": {"agree": 2, "disagree": 0}, "on_each_pair's_order": {"agree": 1, "disagree": 0}}, "PBE0-D3(BJ) against ωB97M-V": {"on_each_member's_sign": {"agree": 2, "disagree": 0}, "on_each_pair's_order": {"agree": 1, "disagree": 0}, "mean_difference": -23.8, "mean_absolute_difference_as_percent_of_the_mean_size": 5.0, "mean_absolute_difference_in_changes_between_members_as_percent_of_their_mean_size": 13.4}, "r²SCAN-D4 against ωB97M-V": {"on_each_member's_sign": {"agree": 2, "disagree": 0}, "on_each_pair's_order": {"agree": 1, "disagree": 0}, "mean_difference": -42.9, "mean_absolute_difference_as_percent_of_the_mean_size": 9.0, "mean_absolute_difference_in_changes_between_members_as_percent_of_their_mean_size": 12.3}, "ωB97M(2) against ωB97M-V": {"on_each_member's_sign": {"agree": 2, "disagree": 0}, "on_each_pair's_order": {"agree": 1, "disagree": 0}, "mean_difference": -0.1, "mean_absolute_difference_as_percent_of_the_mean_size": 0.3, "mean_absolute_difference_in_changes_between_members_as_percent_of_their_mean_size": 8.7}, "CCSD(T) against ωB97M-V": {"on_each_member's_sign": {"agree": 2, "disagree": 0}, "on_each_pair's_order": {"agree": 1, "disagree": 0}, "mean_difference": -3.9, "mean_absolute_difference_as_percent_of_the_mean_size": 0.8, "mean_absolute_difference_in_changes_between_members_as_percent_of_their_mean_size": 10.8}}}, {"quantity": "the length of the bond that breaks, in Å", "methods_and_checks": ["Relaxed in PBE0-D3(BJ), in the DFT code. On 33 measured gas-phase bond lengths, PBE0-D3(BJ) is off by a mean of 0.009 Å (0.5%), and passes the marks that were set beforehand."], "members": [{"member": "B(NMe2)(OH)2", "PBE0-D3(BJ)": 1.414}, {"member": "B(NMe2)2(OH)", "PBE0-D3(BJ)": 1.432}]}]}